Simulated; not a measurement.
{"fragment": "Al(N(CH3)2)", "formula": "AlC2H6N", "covered_by": "Cl*, 7 in the cell, or 7.5 a nm²", "face": "NiAl(110)", "about": "Part of a network of reactions for the thermal atomic layer deposition of NiAl on itself. The slab was cut from the crystal at rev-vdW-DF2's lattice (a = 2.881 Å), and is 6.2 Å thick, with its lowest 50% of atoms held and Al and Ni outermost. In rev-vdW-DF2 it had the lowest surface energy of 8 endings of 5 low-index faces that aren't polar, each in its smallest cell, at chemical potentials midway between those of the film's equilibria with its two neighbouring solids. In rev-vdW-DF2's tests of this slab with Cl, CO and an adatom, a finer k-mesh than the energies' moved an energy of adsorption by up to 0.02 eV (1.2%), a wider cell (where the site was the same) by 0.01 eV (1.1%), and more held layers by 0.04 eV (2.9%), where the percentages are of those energies' mean size.", "method": "Plane-wave PAW DFT in our DFT code. rev-vdW-DF2 made the structures and vibrations, from starts that learned potentials proposed, and r²SCAN+rVV10, optB88-vdW and RPBE are single points on those structures. optB88-vdW is close kin to rev-vdW-DF2, so their agreement shows little. RPBE has no dispersion, so it binds large fragments too weakly, to the slab and to each other. A star marks what is adsorbed. Energies are electronic, with no zero-point energy unless they say so. PET-MAD ran with D3 dispersion. The slab is Al32Ni32, with its lowest 32 atoms held, in a cell of 0.94 nm² by 25 Å, with a dipole correction. Its k-mesh is 2×2 shifted for structures and 3×3 for energies, which are extrapolated from a Gaussian smearing of 0.2 eV. Each energy had a search for lower electronic states. rev-vdW-DF2's also tested for a magnet, and the other methods have spin only where it found one. In a bond or a structure the slab's atoms are marked (s) and the layer's (l), and z is from the slab's highest atom under the layer alone. Atoms count as bonded within 1.22 times the sum of their covalent radii plus 0.1 Å, and hollows of different stacking aren't told apart. Wavenumbers are with the slab held still, so by the reduced mass the stretch of a bond to one of its atoms is too low, by up to about half where that atom is much the lighter. The layer is held still too, so the stretch of a heavy atom's bond to one of its light atoms can be several times too low. The layer's copies are spectators, and whatever the equation names is added to them. Every structure has that same count, which stay whole on the slab but are arranged anew, and its energy is taken against the layer alone, as its own search arranged it, which needn't be the lowest way. What is added can squeeze the spectators into the rest of a small cell, which can cost more than on a wide face at this coverage. Only a metal atom that is added, bare or in a complex, may bond to spectators, and not if one of its ligands is their like. Any other bond to one counts as another species, and so as another step. Whether such a layer would form, or last at a process's temperature, isn't tested here.", "the_layer_alone_in_rev-vdW-DF2": {"copies_by_their_bonds": {"Cl to 2 Al and 1 Ni": 7}}, "known_errors": ["Against 9 binding energies of H, O and small molecules on Ru, Rh and Ir, derived from measurements, the mean absolute error was 0.33 eV (29% of the mean size) in rev-vdW-DF2, 0.49 (43%) in r²SCAN+rVV10, 0.33 (29%) in optB88-vdW and 0.29 (25%) in RPBE. In rev-vdW-DF2, all of them were too strong. RPBE's error is mostly that of NH₃ and two alkanes, which it binds too weakly or not at all. In rev-vdW-DF2, 7 differences between them of over 0.2 eV (0.61 on average) were 25% off, and 100% had the right sign. So rev-vdW-DF2 missed our pass mark (0.2 eV and 25%, with differences under 50% off and 85% right in sign). Trends between faces are barely tested. No measured case had a halogen, a precursor or a large ligand, or was on Mo or a compound.", "In all 26 whole reactions that were checked against tabulated enthalpies (of metal halides, carbonyls and RuO₄), all four methods put the way from the gaseous precursor to the film too far uphill, by a mean 1.6 to 1.9 eV a molecule (47% to 57% of the mean size). Their spread doesn't show this error, and how it's shared among the steps is unknown.", "That check is of clean faces. Among spectators only two values were checked, water's binding among O on Ru and CO's barrier to burning among O on Rh (with 0.44 of a layer, against the measured 0.5), and the mean absolute error was 0.18 eV (20% of the mean size) in rev-vdW-DF2, 0.33 (37%) in r²SCAN+rVV10, 0.18 (21%) in optB88-vdW and 0.27 (30%) in RPBE. These are too few for a pass.", "A lower arrangement may exist. A fragment that is no step's reactant has seldom had such a start.", "Of 161 random states and tops on covered faces, a search twice as long from another seed found one lower by over 0.1 eV for 29 (18%), by 1.12 eV at most, and only a higher one for 25. It found one for 1 of the 2 that had none.", "In 14 random cases with no spin in the narrower cells, VASP's r²SCAN+rVV10 gave the saddles' heights over their two ends within 0.008 eV of this program's on average (1.0% of their mean size), and 0.04 eV at worst."], "search": "The learned potential PET-MAD relaxed 56 starts, and then 32 changes to the lowest. Some were set aside, as a spectator rose out of contact with the slab (15 starts). Another learned potential relaxed the lowest again. DFT relaxed 5 of the proposed structures.", "reaction": "Al(solid) + 2 CH4(g) + NH3(g) → Al(N(CH3)2)* + 2.5 H2(g)", "its_energy_eV": {"covered": {"rev-vdW-DF2": 0.13, "r²SCAN+rVV10": 0.33, "optB88-vdW": -0.16, "RPBE": 1.12, "range": "1.28 eV, 294% of their mean size (0.49 eV without RPBE)", "signs": "differ"}, "clean": {"rev-vdW-DF2": 0.65, "r²SCAN+rVV10": 0.75, "optB88-vdW": 0.5, "RPBE": 1.42}}, "rise_from_the_clean_face_eV": {"rev-vdW-DF2": -0.51, "r²SCAN+rVV10": -0.41, "optB88-vdW": -0.66, "RPBE": -0.29, "range": "0.37 eV, 79% of their mean size (0.25 eV without RPBE)", "signs": "agree"}, "in_rev-vdW-DF2": {"bonded": "Al to 2 Al and 1 Ni; Al to a spectator's Cl (×2)", "bonded_on_the_clean_face": "Al to 2 Al and 2 Ni", "bonds_to_the_slab_Å": {"Al1–Ni(s)": [2.39], "Al1–Al(s)": [3.09, 3.1]}, "own_bonds_Å": {"Al1–N6": 1.81, "C2–N6": 1.45, "N6–C7": 1.45}, "bader_charge_e": 1.49, "bader_charges_e": {"Al1": 2.17, "C2": 0.35, "N6": -1.37, "C7": 0.35}, "work_function_eV": {"the_layer_alone": 5.04, "with_it": 4.88}, "wavenumbers_cm-1": "83 108 121 149 183 209 246 264 316 329 383 604 967 1052 1072 1114 1146 1243 1396 1418 1420 1429 1445 1465 2863 2871 2892 2901 3002 3025", "to_the_nearest_spectators_Å": ["Al1–Cl(l) 2.29", "Al1–Cl(l) 2.31", "C7–Cl(l) 3.43"], "structure_Å": "Al1 0.00 0.00 2.15; C2 0.12 -1.90 4.35; H3 1.13 -2.04 3.95; H4 0.21 -1.61 5.42; H5 -0.41 -2.87 4.31; N6 -0.60 -0.87 3.62; C7 -1.93 -0.68 4.16; H8 -2.47 0.13 3.64; H9 -1.88 -0.40 5.23; H10 -2.54 -1.60 4.08; Al(s) -1.09 2.06 0.11; Al(s) 2.23 -0.28 0.04; Ni(s) -0.24 -0.25 -0.22; Cl(l) 2.27 0.01 2.47; Cl(l) -0.77 2.14 2.52; Cl(l) -4.31 -1.12 1.72"}, "run_times": ["a search for a fragment's layers with the learned potential PET-MAD (80 atoms): 1,263 s on 16 vCPUs (AMD EPYC).", "anneals by molecular dynamics, and relaxations with a learned potential, and not DFT (71 atoms): 109 s on one shared H100.", "relaxations with a learned potential, and not DFT, 2 runs (71 to 81 atoms): 2 to 3 s each on one shared H100.", "rev-vdW-DF2 relaxation of a slab in our DFT code, 9 runs (71 to 81 atoms): 41 to 303 s each on 16 vCPUs (AMD EPYC, Intel Xeon).", "rev-vdW-DF2 single point on a slab in our DFT code, with a search for lower electronic states, 4 runs (71 to 81 atoms): 23 to 385 s each on 16 vCPUs (AMD EPYC).", "a search for a fragment's poses with the learned potential PET-MAD (74 atoms): 457 s on 16 vCPUs (AMD EPYC).", "a search for a fragment's poses among spectators with the learned potential PET-MAD (81 atoms): 324 s on 16 vCPUs (AMD EPYC).", "r²SCAN+rVV10 single point on a slab in our DFT code, with a search for lower electronic states, 2 runs (71 to 81 atoms): 231 to 433 s each on 16 vCPUs (Intel Xeon).", "optB88-vdW single point on a slab in our DFT code, with a search for lower electronic states, 2 runs (71 to 81 atoms): 48 to 79 s each on 16 vCPUs (AMD EPYC, Intel Xeon).", "RPBE single point on a slab in our DFT code, with a search for lower electronic states, 2 runs (71 to 81 atoms): 24 to 41 s each on 16 vCPUs (AMD EPYC, Intel Xeon).", "rev-vdW-DF2 force constants of an adsorbate by finite differences in our DFT code, 2 runs (81 atoms): 452 to 496 s each on 16 vCPUs (AMD EPYC, Intel Xeon)."]}